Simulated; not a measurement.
{"formula": "NaAgSnI4", "space_group": "Imma", "property": "orbital make-up of the electronic states", "method": {"name": "r²SCAN+rVV10, with Löwdin's projections of the states", "program": "our DFT code", "known_error": "In our tests on 61 crystals, our DFT code and VASP agreed within 0.05 eV on a centre and 1 point on a share nine times in ten, but another choice of orbitals often changes a share by 10 to 60% of itself, and typically moves a centre by 0.1 eV, or by 0.3 for an early metal's d and 0.7 for a metal's p."}, "notes": ["Our DFT code projects the states on free atoms' orbitals, made orthogonal by Löwdin's method, and our own script averages over energy, so counts and shares are approximate.", "A shell's centre is the mean energy of the middle 80% of its filled states, over all its element's atoms, and its marks are the means around their 10% and 90% points. Its count includes its share of the bonds, so a formally empty shell has one too.", "Energies are from the valence-band top, and states are counted down to −12 eV, or −17 for Sn 5s, Sn 5p and I 5p. A shell may have gaps between its marks, so its centre is a mean and needn't be a level. Weight in a distant band can pull a mark far out, and the centre too.", "The shares of the highest filled and the lowest empty state are means over any states that are degenerate with them. Those within 0.3 eV can differ, since a flatter band nearby can outweigh that state.", "The rest of the states lies in shells that aren't named, such as most elements' outer s, or in no orbital, as between the atoms. At the lowest empty state it is so large that the named shells are a poor description. Most metals' empty p shells aren't projected on, so their neighbours' counts and shares take in part of that weight.", "These states are calculated without spin–orbit coupling, which would split I 5p and Sn 5p.", "The remaining notes are on the crystal's structure and ground state.", "r²SCAN+rVV10 puts Cu's and Ag's filled d levels too high, so such a compound's gap is typically 1 to 2 eV too narrow, and can close."], "values": {"filled_shells": {"Ag 4d": {"electrons_per_atom": 9.9, "centre_eV": -2.98, "lower_mark_eV": -3.7, "upper_mark_eV": -1.2}, "Sn 5s": {"electrons_per_atom": 2.0, "centre_eV": -5.41, "lower_mark_eV": -7.5, "upper_mark_eV": -0.2}, "Sn 5p": {"electrons_per_atom": 1.7, "centre_eV": null, "lower_mark_eV": null, "upper_mark_eV": -1.8}, "I 5p": {"electrons_per_atom": 5.4, "centre_eV": -2.05, "lower_mark_eV": -3.7, "upper_mark_eV": -0.7}}, "shares_within_0.3_eV_of_the_valence_band_top_percent": {"I 5p": 71, "Sn 5s": 20, "Ag 4d": 6, "the rest": 2}, "shares_within_0.3_eV_of_the_conduction_band_bottom_percent": {"Sn 5p": 52, "I 5p": 11, "the rest": 37}, "shares_of_the_highest_filled_state_percent": {"I 5p": 70, "Sn 5s": 21, "Ag 4d": 7, "the rest": 1}, "shares_of_the_lowest_empty_state_percent": {"Sn 5p": 45, "I 5p": 8, "the rest": 48}}, "structure": {"cell": {"a": 8.96, "b": 9.116, "c": 12.831}, "sites": [["Na", "4c", 0.25, 0.25, 0.25], ["Ag", "4e", 0, 0.25, 0.6403], ["Sn", "4a", 0, 0, 0], ["I", "8h", 0, 0.0106, 0.246], ["I", "8i", 0.2505, 0.25, 1.0004]], "relaxed_in": "r²SCAN+rVV10", "starting_structure": "a calculated one from the Alexandria database"}, "ground_state": {"method": "r²SCAN+rVV10", "program": "our DFT code", "energy_above_hull_meV_per_atom": 26, "magnetic_order": "none"}, "notes_on_the_results": {"notes": ["Part of Sn 5p lies far down, among the s bands, which pull its lower mark down to −11.1 eV, and can pull its centre too, which comes out at −3.61 eV, so neither is given as a value."]}, "run_times": {"this_property": ["Our DFT code, r²SCAN+rVV10 single point with density of states (14 atoms, 4×4×4 k-mesh, 9×9×9 k-mesh for the density of states): 71 s on 16 vCPUs (Intel Xeon)."]}}